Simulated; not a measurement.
{"formula": "Sr6Au2Ga", "space_group": "Fmmm", "property": "plasma frequency and Fermi velocity", "method": {"name": "r²SCAN+rVV10", "program": "The DFT code and BoltzTraP2 26.3.1", "known_error": "In our tests on 28 metals, its plasma frequencies missed the measured ones by 13% in the median and were mostly too high, most of all in the magnets Fe and FeSn, at 1.7 and 2.6 times the measured."}, "notes": ["BoltzTraP2 interpolated the bands from 350 irreducible k-points. The sums over the Fermi surface are at 300 K, without spin–orbit coupling. The plasma frequency is Drude's, unscreened. All electrons are taken to have one mean free path λ, which isn't calculated. Correlations that make electrons heavier are left out.", "These are the figures of the magnetic order that is given, and can change much with that order."], "caution": "The crystal's structure or ground state is in some doubt; see the notes after the results.", "values": {"plasma_frequency_eV": 2.27, "rms_fermi_velocity_1e5_m_per_s": 3.63, "resistivity_times_mean_free_path_1e-16_ohm_m2": 38.8, "lowest_plasma_frequency_eV": 1.63, "highest_plasma_frequency_eV": 3.07, "resistivity_times_mean_free_path_along_best_axis_1e-16_ohm_m2": 24.4, "resistivity_times_mean_free_path_along_worst_axis_1e-16_ohm_m2": 60.2}, "structure": {"cell": {"a": 5.474, "b": 14.303, "c": 16.472}, "sites": [["Sr", "8h", 0, 0.3702, 0], ["Sr", "16m", 0, 0.1262, 0.1689], ["Au", "8i", 0, 0, 0.3386], ["Ga", "4a", 0, 0, 0]], "relaxed_in": "r²SCAN+rVV10", "starting_structure": "a calculated one from the Alexandria database"}, "ground_state": {"method": "r²SCAN+rVV10", "program": "dft", "energy_above_hull_meV_per_atom": null, "magnetic_order": "antiferromagnetic"}, "notes_on_the_results": {"notes": ["The plasma frequency is 3.07 eV along b, 1.84 along c and 1.63 along a, with a root mean square of 2.27. On their own k-mesh, these sums have 0.54 states per eV and atom at the Fermi level.", "The resistivity times λ is 24.4 × 10⁻¹⁶ Ω m² along b, 50.6 along c and 60.2 along a, with a harmonic mean of 38.8.", "The remaining notes are on the crystal's structure and ground state.", "The spin density's absolute value adds up to 1.28 μB per formula unit, and the moments within atomic spheres, without their signs, to 0.11. Before it's relaxed, this state lies 2.5 meV per atom below the one without spin, and 2.2 on a finer k-mesh. Another pattern of the spins is too close in energy to rank, so the pattern is in doubt, and with it the bands near the Fermi level. DFT often gives a metal weak moments that the real one lacks, so this one's may not be real.", "A further run with spin–orbit coupling ended with markedly other moments than the ground state's, which may or may not be the coupling's doing.", "The energy above the hull has no value, since the competing phases weren't searched for spins that no one atom holds, which could lower them too. The crystal's state without spin lies at least 43 meV per atom above the hull, by our list of measured and predicted phases in the same method, and perhaps much more."]}, "run_times": {"this_property": ["r²SCAN+rVV10 single point with band energies, 2 runs (9 atoms, 324 k-points, spin-polarised): 9.9 min (bands at 70 k-points) and 12 min (bands at 121 k-points) on 4 vCPUs (Intel Xeon).", "r²SCAN+rVV10 single point with band energies, 3 runs (9 atoms, 324 k-points, spin-polarised): from 1.9 min (bands at 320 k-points) to 5.3 min (bands at 350 k-points) on 16 vCPUs (Intel Xeon), summing to 9.4 min.", "BoltzTraP2, band interpolation and Boltzmann transport, 3 runs (9 atoms, 16 bands): from 5 s (70 irreducible k-points) to 7 s (350 irreducible k-points) on 4 vCPUs, summing to 18 s.", "Together these used 4.0 vCPU-hours."]}}